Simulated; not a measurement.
{"material": "amorphous As₃₃Ag₁₇S₅₀", "family": "infrared chalcogenide glasses", "design": {"base": "S", "second": "Ag", "second_percent": 17, "third": "As", "third_percent": 33, "fourth": null, "fourth_percent": 0}, "nominal_atomic_percent": {"Ag": 17.0, "As": 33.0, "S": 50.0}, "method": "One cell of this glass, which learned potentials quenched from the melt and DFT then relaxed. One cell's values scatter about the glass's. The melts were cooled under a load, which was chosen to bring six trial glasses near their measured densities. So fast a quench leaves more disorder than a real glass has, and the composition may really crystallise or unmix. VASP then calculated the cells in r²SCAN+rVV10 at one k-point, without spin. A cell counts as relaxed if no force is over 0.15 eV/Å. A learned potential proposes how the ions follow a strain or a field, and directions in which it slides are pinned. That can leave one cell's modulus a fifth too high. The moduli are Voigt's averages, an upper bound. Neighbours are counted within 0.4 Å of the sum of their covalent radii but not across four-membered rings, and their means are over the atoms. The mean bond length averages each kind of bond's median. The formation energy is from the elements' crystals and molecules, whose runs had their own cutoff and k-meshes, with no correction. The electrons' responses are plain r²SCAN's. The spectrum is of independent electrons on a finer mesh, with the empty bands raised by HSE06's shift. Tauc's line is fitted where α is 100,000 to 400,000 per cm. The index is at 1550 nm, from that spectrum alone. The index leaves out the defects' absorption, below the Tauc gap or under 0.25 eV in r²SCAN. A nearly gapless cell's index can be a fifth from the others'.", "check_against_measurements": {"summary": "Against measurements on chalcogenide films and glasses, this method's mean error, and its root-mean-square error in a change, were: density 3% low and 4% (32 cases, and 1 with no value); Young's modulus 14% low and 20% (32 cases); index 7% high and 11% (18 cases); dielectric constant κ 4% high and 24% (8 cases, and 2 with no value); Tauc gap 22% low and 29% (27 cases). Over amorphous materials of all sorts, they were 1% high and 2% for 50 bond lengths, and 1% high and 13% for 53 coordination numbers. Between like materials the Tauc gap did no better than predicting no change. There were too few cases to judge dielectric constant κ. No formation energy or thermal conductivity was compared.", "properties": {"density": {"bar": "met", "least_change_taken_as_resolved": "10%"}, "Young's modulus": {"bar": "missed, with an error in a change of 20%, against a bar of 13% and 44% for predicting no change", "least_change_taken_as_resolved": "22%"}, "refractive index": {"bar": "missed, with an error in a change of 11%, against a bar of 3.5% and 22% for predicting no change", "least_change_taken_as_resolved": "13%"}, "mean bond length": {"bar": "missed, with an error in a change of 2.7% among films, against a bar of 2% and 22% for predicting no change", "least_change_taken_as_resolved": "4%"}, "mean coordination number": {"bar": "missed, with an error in a change of 13% (15% among films), against a bar of 10% and 69% for predicting no change", "least_change_taken_as_resolved": "17%"}}, "failed": {"Tauc gap, between like materials": "an error in a change of 29%, against a bar of 9% and 24% for predicting no change"}}, "atoms_in_the_cell": {"Ag": 17, "As": 33, "S": 50}, "density_g_per_cm3": 4.208, "youngs_modulus_gpa": 26.14, "mean_coordination": 3.12, "mean_bond_length_angstrom": 2.44, "formation_energy_ev_per_atom": -0.057, "bulk_modulus_gpa": 25.47, "shear_modulus_gpa": 9.835, "failures": [], "structure_from_the_learned_potential": {"cubic_cell_side_angstrom": 13.16, "positions_angstrom": {"Ag": [[4.069, 11.489, 5.847], [2.936, 3.951, 0.623], [1.291, 5.071, 11.426], [7.144, 10.469, 12.77], [12.983, 9.261, 12.492], [5.377, 5.063, 1.733], [8.813, 5.935, 0.014], [11.047, 4.025, 0.141], [1.669, 4.502, 7.426], [4.344, 4.887, 9.919], [9.686, 2.531, 3.474], [7.723, 4.495, 4.739], [3.896, 7.95, 6.384], [10.964, 12.002, 9.97], [3.622, 1.296, 12.296], [7.358, 8.69, 10.452], [10.878, 7.548, 11.369]], "As": [[7.467, 1.086, 11.799], [7.346, 6.95, 7.121], [11.506, 3.655, 9.645], [5.248, 8.526, 3.178], [1.992, 7.232, 9.949], [5.771, 12.149, 9.706], [4.548, 2.301, 5.319], [12.437, 10.336, 6.162], [7.139, 0.994, 9.369], [8.517, 5.793, 10.239], [3.982, 11.746, 1.798], [0.799, 13.093, 12.471], [10.095, 10.92, 2.292], [11.667, 0.625, 7.017], [12.538, 8.896, 2.953], [10.78, 6.119, 3.471], [10.498, 0.54, 0.25], [0.242, 1.601, 2.063], [8.772, 9.047, 1.358], [11.669, 4.02, 5.943], [1.083, 0.002, 4.764], [6.679, 1.039, 2.628], [0.807, 9.309, 9.043], [2.229, 11.614, 9.718], [1.807, 2.073, 8.931], [7.886, 7.776, 3.393], [4.528, 6.556, 11.968], [5.303, 2.594, 8.8], [2.8, 7.492, 0.764], [1.562, 3.727, 4.178], [7.192, 3.491, 12.125], [9.424, 11.371, 4.702], [7.579, 10.394, 7.263]], "S": [[12.119, 9.52, 10.202], [1.781, 12.123, 6.563], [11.92, 5.148, 11.245], [7.366, 10.457, 4.983], [7.658, 11.166, 10.38], [5.973, 11.984, 7.382], [2.575, 2.958, 10.833], [12.413, 4.96, 7.935], [1.038, 9.175, 1.424], [10.474, 7.757, 0.662], [10.276, 2.38, 6.571], [3.421, 4.338, 5.344], [0.919, 12.664, 1.542], [6.233, 2.782, 6.748], [8.641, 3.395, 0.66], [9.687, 1.096, 11.38], [5.806, 3.019, 3.584], [11.94, 12.987, 4.847], [3.695, 8.386, 10.843], [7.681, 5.864, 2.418], [3.061, 6.446, 8.161], [4.906, 12.59, 13.145], [0.693, 0.115, 9.604], [11.384, 4.084, 2.745], [9.415, 7.586, 9.338], [1.031, 2.133, 5.718], [11.829, 12.096, 12.365], [3.711, 1.078, 8.209], [5.148, 12.735, 3.526], [3.74, 9.47, 4.46], [10.093, 12.464, 7.755], [12.882, 6.844, 3.929], [8.82, 12.268, 0.966], [6.701, 5.557, 8.867], [0.625, 10.124, 4.34], [6.102, 8.756, 7.852], [0.219, 8.421, 7.1], [8.228, 0.775, 4.182], [6.531, 7.336, 12.377], [13.115, 2.393, 0.042], [5.924, 6.245, 5.624], [5.204, 9.814, 1.314], [1.364, 5.831, 0.678], [5.302, 3.161, 0.171], [3.867, 6.74, 2.682], [2.439, 2.346, 2.587], [1.916, 11.066, 11.837], [10.531, 9.372, 5.32], [9.977, 5.515, 5.59], [9.352, 3.956, 9.138]]}}, "structure_relaxed_by_dft": {"cubic_cell_side_angstrom": 13.261, "positions_angstrom": {"Ag": [[4.331, 12.422, 5.517], [2.961, 4.068, 0.667], [1.099, 4.702, 11.704], [6.894, 10.218, 12.999], [0.053, 9.349, 12.517], [5.308, 5.33, 1.634], [9.229, 6.101, 0.381], [11.233, 4.152, 13.091], [1.699, 4.58, 7.401], [4.293, 4.868, 9.789], [9.779, 2.726, 3.017], [7.718, 4.392, 4.551], [4.083, 7.901, 6.389], [11.196, 11.969, 10.111], [3.531, 1.371, 12.542], [7.376, 8.796, 10.44], [10.075, 8.239, 11.632]], "As": [[7.568, 1.218, 11.897], [7.421, 6.774, 7.244], [11.645, 3.706, 9.559], [5.111, 8.696, 3.164], [2.043, 7.403, 10.033], [5.799, 12.299, 10.03], [4.589, 2.291, 5.356], [12.706, 10.444, 6.156], [7.265, 0.923, 9.467], [8.678, 5.771, 10.338], [4.061, 12.058, 1.958], [0.708, 13.146, 12.539], [9.999, 11.138, 2.4], [11.818, 0.481, 7.126], [12.595, 8.869, 3.083], [10.89, 6.084, 3.443], [10.58, 0.484, 0.293], [0.256, 1.551, 2.037], [8.573, 9.299, 1.588], [11.646, 3.728, 5.862], [1.129, 13.241, 4.753], [6.886, 1.143, 2.587], [0.807, 9.424, 9.148], [2.322, 11.699, 9.802], [1.949, 2.094, 9.023], [7.642, 7.871, 3.557], [4.624, 6.739, 11.867], [5.444, 2.525, 8.796], [2.523, 7.418, 0.809], [1.567, 3.629, 4.236], [7.176, 3.668, 12.175], [9.54, 11.495, 4.907], [7.554, 10.475, 7.537]], "S": [[12.246, 9.317, 10.368], [2.021, 12.092, 6.401], [12.045, 5.323, 11.029], [7.515, 10.505, 5.27], [7.617, 11.256, 10.831], [5.634, 11.675, 7.77], [2.749, 3.025, 10.933], [12.494, 4.873, 7.691], [1.14, 9.126, 1.417], [10.354, 8.218, 0.716], [10.316, 2.175, 6.805], [3.399, 4.362, 5.352], [0.927, 12.694, 1.473], [6.341, 2.653, 6.7], [8.755, 3.675, 0.495], [9.803, 1.219, 11.558], [5.688, 3.007, 3.528], [12.085, 13.044, 4.913], [3.848, 8.571, 10.815], [7.592, 6.019, 2.447], [3.046, 6.516, 8.251], [4.938, 12.895, 0.142], [0.804, 0.128, 9.574], [11.599, 4.204, 2.483], [9.505, 7.615, 9.392], [1.185, 2.024, 5.812], [11.844, 12.072, 12.471], [3.82, 1.011, 8.307], [5.751, 12.587, 3.473], [4.06, 9.726, 4.714], [10.342, 12.308, 7.885], [12.948, 6.869, 4.095], [8.794, 12.453, 0.969], [6.743, 5.49, 9.061], [0.736, 10.104, 4.308], [6.256, 8.631, 7.988], [0.337, 8.535, 7.182], [8.456, 1.097, 4.127], [6.576, 7.354, 12.449], [13.181, 2.337, 13.258], [5.968, 6.143, 5.745], [4.836, 9.918, 1.274], [1.14, 5.734, 0.821], [5.358, 3.31, 0.226], [3.751, 6.865, 2.768], [2.444, 2.312, 2.538], [2.003, 11.197, 11.932], [10.749, 9.512, 5.318], [9.996, 5.267, 5.452], [9.452, 4.03, 9.072]]}}, "run_times": ["melt and quench on the learned potential PET-MAD-S 1.6 (with VASP's single points, to correct its pressure), 6 runs (100 atoms): 2,819 to 5,525 s each on 4 vCPUs (AMD EPYC, Intel Xeon).", "r²SCAN+rVV10 relaxation in VASP, 6 runs (100 atoms): 753 to 1,787 s each on 16 vCPUs (AMD EPYC, Intel Xeon).", "r²SCAN response to a field in VASP, 2 runs (100 atoms): 3,577 to 3,908 s each on 16 vCPUs (AMD EPYC, Intel Xeon).", "r²SCAN+rVV10 force constants in VASP, 2 runs (100 atoms): 520 to 789 s each on 16 vCPUs (AMD EPYC, Intel Xeon).", "r²SCAN+rVV10 elastic constants in VASP, 6 runs (100 atoms): 619 to 1,219 s each on 16 vCPUs (AMD EPYC, Intel Xeon).", "HSE06 levels in VASP, 4 runs (100 atoms): 150 to 275 s each on 16 vCPUs (AMD EPYC).", "r²SCAN optical spectrum in VASP, 4 runs (100 atoms): 534 to 660 s each on 16 vCPUs (AMD EPYC, Intel Xeon).", "r²SCAN response to a field in VASP, with no result, 2 runs: 126 to 132 s each on 16 vCPUs (AMD EPYC)."]}